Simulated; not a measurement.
{"formula": "Mn2VGa", "space_group": "Fm-3m", "property": "relaxed structure and ground state", "method": {"name": "PBE", "program": "VASP 6.6.1", "in_general": "The crystal is relaxed with density functional theory in VASP, a plane-wave PAW code, using PBE, a GGA functional, with spin. DFT starts from a learned potential's guess (PET-MAD or PET-OMat) where that lies near the starting structure, and from the starting structure too where the guess goes far. A few collinear magnetic orders are tried wherever a moment survives, and the relaxation keeps the starting symmetry unless such an order lowers it. All this is at 0 K, for perfectly ordered crystals, without zero-point energy, spin–orbit coupling, a Hubbard U or long-range dispersion forces. VASP gives the energies, forces and stresses, and our own optimiser moves the atoms and the cell, with the stress corrected for the finite cutoff."}, "values": {"volume_Å3_per_atom": 12.3, "density_g_per_cm3": 7.78, "formation_energy_eV_per_atom": -0.209, "band_gap_eV": 0.0, "magnetic_order": "ferrimagnetic", "net_spin_moment_μB_per_formula_unit": 1.97, "largest_atomic_spin_moment_μB": 1.39}, "structure": {"cell": {"a": 5.817}, "sites": [["Mn", "8c", 0.25, 0.25, 0.25], ["V", "4a", 0, 0, 0], ["Ga", "4b", 0.5, 0.5, 0.5]], "relaxed_in": "PBE", "starting_structure": "a calculated one from the Materials Project", "before_relaxation": {"space_group": "Fm-3m", "cell": {"a": 6.058}, "sites": [["Mn", "8c", 0.25, 0.25, 0.25], ["V", "4a", 0, 0, 0], ["Ga", "4b", 0.5, 0.5, 0.5]]}}, "notes_on_the_results": {"notes": ["Relaxed Mn₂VGa: space group Fm-3m, 4 atoms in the primitive cell, 12.30 Å³ per atom, 7.78 g/cm³", "Neighbours: Mn has 4 V at 2.52 Å, 4 Ga at 2.52 Å and 6 Mn at 2.91 Å. V has 8 Mn at 2.52 Å and 6 Ga at 2.91 Å. Ga has 8 Mn at 2.52 Å and 6 V at 2.91 Å.", "Formation energy: −0.209 eV per atom, from α-Mn (space group I-43m, taken as ferrimagnetic, unlike the real metal), bcc V (space group Im-3m) and α-Ga (space group Cmce).", "Magnetism: ferrimagnetic, with a net moment of 1.97 μB per formula unit (μ₀M = 0.466 T). Spins are opposed in all of the Mn–V pairs at 2.52 Å and in none of the Mn–Mn pairs at 2.91 Å. The moments within atomic spheres, whose radii are about 0.4 of each atom's shortest bond and so grow with it, are Mn 1.39, V −0.77 μB.", "This is the lowest state found from 14 collinear starts. On the structure relaxed from parallel spins, rougher runs with fewer k-points give the states these energies in meV per Mn or V atom, by the share of pairs that are opposed: this order (all of Mn–V at 2.52 Å and none of Mn–Mn at 2.91 Å), 0; 3/4 of Mn–V at 2.52 Å and half of Mn–Mn at 2.91 Å (0.3 μB on V), +51; 2/3 of Mn–Mn at 2.91 Å (1.1 μB on Mn and no moment on V), +59. Some spins of a parallel start turned over by themselves, so there is no relaxed parallel state to compare with. The list leaves out further states, from +76 up.", "Band gap (PBE): none, so it is a metal. The density of states at the Fermi level, averaged over about 0.1 eV, is 0.83 per eV per atom. Its spin polarisation is 93%, in favour of the minority spin. It isn't a half-metal: the majority spin has a gap of 0.10 eV, but the Fermi level lies 0.24 eV below it."]}, "run_times": {"this_calculation": ["VASP, PBE single point, 16 runs: from 11 s (4 atoms, 8×8×8 k-mesh, light settings) to 1.8 min (4 atoms, 432 k-points, spin-polarised, light settings) on 16 vCPUs, summing to 13 min.", "The learned potential PET-OMat, finite-difference Hessian to precondition DFT's relaxation, 3 runs: from 9 s to 11 s (both of those: 4 atoms) on 4 vCPUs (Intel Xeon), summing to 29 s.", "VASP, PBE relaxation, 3 runs (spin-polarised): from 64 s (4 atoms, 13×13×13 k-mesh, 2 steps) to 3.0 min (8 atoms, 192 k-points, 3 steps) on 16 vCPUs, summing to 5.3 min.", "VASP, PBE single point with band energies (4 atoms, 13×13×13 k-mesh, bands at 109 k-points, spin-polarised): 57 s on 16 vCPUs (Intel Xeon).", "Together these used 5.2 vCPU-hours."]}}